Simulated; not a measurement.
{"property": "how strain changes a point defect's energies", "host": "C54 TiSi2", "formula": "TiSi2", "defect": "S on a site of Ti", "symbol": "S_Ti", "method": "Plane-wave PAW DFT, in a supercell of 96 sites with 4×4×4 k-points, Methfessel–Paxton smearing of 0.2 eV and the defect's own symmetry, at 0 K and without vibrations, dispersion or spin–orbit coupling. It started on that site and was rattled and relaxed, and no other site was searched. PBEsol relaxed the atoms to 0.005 eV/Å without strain, and to 0.01 at each strain of the series. r²SCAN and RPBE each moved the atoms again, without strain. Each method has its own lattice and elastic constants, and its cutoff's middle is 390 eV in PBEsol, 450 eV in r²SCAN and 390 eV in RPBE. Each relaxed cell was searched for lower electronic states of that symmetry. A strained one starts from the unstrained structure and magnetic order, so another form may come lower under strain. Dipoles come from the stress less the perfect supercell's, averaged over the defect's own symmetry.", "known_error": "On about 4×4×4 k-points the main method (PBEsol, or RPBE in Fe, Co and Ni) missed 63 measured volumes of solutes and vacancies in elemental metals by just over 25% of their mean size on average, with every clear sign right, which narrowly fails a mark that was set beforehand. It was worst in iron and for both vacancies that were checked, whose contractions came out about twice the measured ones. No compound was checked. The series' departures from straight lines depend on the k-mesh, and are unsure.", "definitions": "Strain and stress are positive in tension. The conventional cell's a lies along x and its b in the plane of x and y, and tensors are listed as xx, yy, zz, yz, xz and xy. The elastic dipole is minus the formation energy's slope in the strain, with the atoms' chemical potentials fixed. The relaxation volume is that energy's slope in the pressure, where 1 Å³ is 6.24 meV/GPa. It's the crystal's change of volume at a fixed number of sites. An atom's listed neighbours are only its nearest, and may leave out bonds that are over about a tenth longer. Under biaxial strain the crystal is a film on the named plane with a free face, and under uniaxial stress a bar along the named direction with free sides, both by linear elasticity.", "notes": ["In this host the slopes under biaxial strain or uniaxial stress may depend on the k-mesh. In three of eight repeats on a finer k-mesh in non-cubic metals, a single defect's slope under biaxial strain or uniaxial stress moved by 12 to 17%, while its volume held."], "host_crystal": {"space_group": "Fddd", "a_b_c_Å": {"PBEsol": [4.761, 8.179, 8.499], "r²SCAN": [4.779, 8.228, 8.52], "RPBE": [4.836, 8.321, 8.611]}, "volume_per_atom_Å3": {"PBEsol": 13.79, "r²SCAN": 13.96, "RPBE": 14.44}, "bulk_modulus_GPa": {"PBEsol": 151, "r²SCAN": 147, "RPBE": 133}, "elastic_constants_in_PBEsol_GPa": {"C11": 336, "C12": 31, "C13": 87, "C22": 338, "C23": 27, "C33": 428, "C44": 76, "C55": 111, "C66": 124}}, "structure_in_PBEsol": {"point_group_within_0.04_Å": "2", "in_words": "One S has 2 Si at 2.16 Å, and lies 0.92 Å from a site of Ti, which in the perfect crystal has 10 neighbours at a mean 2.66 Å. The host's other largest moves are Si by 0.35 Å and Si by 0.35 Å.", "nearest_atoms_Å": ["S 0.00 0.00 0.00", "Si 1.35 0.94 1.40", "Si -1.35 -0.94 1.40"]}, "Bader_charges_and_volumes_in_PBEsol": "S -1.37 e and 18.3 Å³; the perfect host's Si -0.54 e and 15.6 Å³; the perfect host's Ti +1.08 e and 10.2 Å³", "elastic_dipole_eV": {"PBEsol": [5.5, 6.9, 8.8, 0.0, 0.0, 1.5], "r²SCAN": [6.6, 9.6, 10.7, 0.0, 0.0, 1.5], "RPBE": [6.0, 7.9, 8.8, 0.0, 0.0, 1.4]}, "relaxation_volume_Å3": {"PBEsol": 7.3, "r²SCAN": 9.6, "RPBE": 9.0}, "slopes_of_the_formation_energy": {"meV_per_%_of_biaxial_strain": {"(0 0 1)": {"PBEsol": -101, "r²SCAN": -134, "RPBE": -115}}, "meV_per_%_of_strain_under_uniaxial_stress": {"[1 0 0]": {"PBEsol": -33, "r²SCAN": -40, "RPBE": -37}}}, "agreement_of_the_methods": "Each of the defect's volumes and slopes has 3 methods. Of the 3 that aren't close to zero, they agree on every sign, and their range is a median 24% of the largest size.", "series_in_PBEsol": {"hydrostatic_pressure": {"volume_change_%": [-1.5, 0.0, 1.5], "pressure_GPa": [2.35, 0.0, -2.19], "defect": {"change_in_formation_energy_meV": [102, 0, -106], "mean_distance_from_S_to_its_2_nearest_Si_Å": [2.157, 2.163, 2.168]}}, "biaxial_strain_on_(0 0 1)": {"strain_%": [-2.0, -1.0, 0.0, 1.0, 2.0], "stress_GPa": [-7.89, -3.73, 0.0, 3.33, 6.28], "volume_change_per_unit_strain": 1.73, "defect": {"change_in_formation_energy_meV": [161, 91, 0, -109, -232], "mean_distance_from_S_to_its_2_nearest_Si_Å": [2.157, 2.16, 2.163, 2.166, 2.17]}}, "uniaxial_stress_along_[1 0 0]": {"strain_%": [-1.0, 0.0, 1.0], "stress_GPa": [-3.27, 0.0, 3.06], "volume_change_per_unit_strain": 0.73, "defect": {"change_in_formation_energy_meV": [26, 0, -38], "mean_distance_from_S_to_its_2_nearest_Si_Å": [2.162, 2.163, 2.164]}}}, "run_times": ["PBEsol relaxation, in the DFT code (96 atoms): 22 s on 32 vCPUs (AMD EPYC).", "PBEsol relaxation and search for lower states of the perfect supercell, in the DFT code (96 atoms): 91 s on 32 vCPUs (AMD EPYC).", "PBEsol relaxation and search for lower states, in the DFT code (96 atoms): 564 s on 32 vCPUs (Intel Xeon).", "PBEsol relaxations and searches for lower states under strain of the perfect supercell, in the DFT code, 3 runs (96 atoms): 197 to 378 s each on 32 vCPUs (AMD EPYC).", "PBEsol relaxations and searches for lower states under strain, in the DFT code, 3 runs (96 atoms): 324 to 2,078 s each on 32 vCPUs (AMD EPYC, Intel Xeon).", "r²SCAN relaxation and search for lower states of the perfect supercell, in the DFT code (96 atoms): 160 s on 32 vCPUs (AMD EPYC).", "r²SCAN relaxation and search for lower states, in the DFT code (96 atoms): 584 s on 32 vCPUs (Intel Xeon).", "RPBE relaxation and search for lower states of the perfect supercell, in the DFT code (96 atoms): 89 s on 32 vCPUs (AMD EPYC).", "RPBE relaxation and search for lower states, in the DFT code (96 atoms): 411 s on 32 vCPUs (AMD EPYC)."]}